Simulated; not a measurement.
{"formula": "Zr2Pt9Sn", "space_group": "P4/mmm", "property": "orbital make-up of the electronic states", "method": {"name": "r²SCAN, with Löwdin's projections of the states", "program": "our DFT code", "known_error": "In our tests on 61 crystals, our DFT code and VASP agreed within 0.05 eV on a centre and 1 point on a share nine times in ten, but another choice of orbitals often changes a share by 10 to 60% of itself, and typically moves a centre by 0.1 eV, or by 0.3 for an early metal's d and 0.7 for a metal's p."}, "notes": ["Our DFT code projects the states on free atoms' orbitals, made orthogonal by Löwdin's method, and our own script averages over energy, so counts and shares are approximate.", "A shell's centre is the mean energy of the middle 80% of its filled states, over all its element's atoms, and its marks are the means around their 10% and 90% points. Its count includes its share of the bonds, so a formally empty shell has one too.", "Energies are from the Fermi level, and states are counted down to −12 eV, or −17 for Zr 4d, Sn 5s and Sn 5p. A shell may have gaps between its marks, so its centre is a mean and needn't be a level. Weight in a distant band can pull a mark far out, and the centre too.", "Densities of states are of both spins, and are converged to about 5%, except beside narrow peaks and in dips. Those at the Fermi level are averaged over about 0.1 eV, so beside a steep edge they take in its tail.", "The rest of the states lies in shells that aren't named, such as most elements' outer s, or in no orbital, as between the atoms. Most metals' empty p shells aren't projected on, so their neighbours' counts and shares take in part of that weight.", "These states are calculated without spin–orbit coupling, which would split Pt 5d and Sn 5p."], "structure": {"cell": {"a": 4.022, "c": 12.085}, "sites": [["Zr", "2g", 0, 0, 0.3335], ["Pt", "1c", 0.5, 0.5, 0], ["Pt", "2e", 0, 0.5, 0.5], ["Pt", "2h", 0.5, 0.5, 0.334], ["Pt", "4i", 0, 0.5, 0.1702], ["Sn", "1a", 0, 0, 0]], "relaxed_in": "r²SCAN", "starting_structure": "a calculated one from the Alexandria database"}, "values": {"filled_shells": {"Zr 4d": {"electrons_per_atom": 2.9, "centre_eV": -3.99, "lower_mark_eV": -6.5, "upper_mark_eV": -1.4}, "Pt 5d": {"electrons_per_atom": 9.0, "centre_eV": -3.69, "lower_mark_eV": -6.0, "upper_mark_eV": -1.4}, "Sn 5s": {"electrons_per_atom": 1.4, "centre_eV": -8.36, "lower_mark_eV": -10.9, "upper_mark_eV": -1.8}, "Sn 5p": {"electrons_per_atom": 2.5, "centre_eV": -5.35, "lower_mark_eV": -7.8, "upper_mark_eV": -1.7}}, "states_at_the_fermi_level_per_eV_per_atom": 0.18, "mean_states_per_eV_per_atom_in_ranges_from_the_fermi_level": {"−1.5 to 0 eV": 0.58, "−0.3 to 0 eV": 0.33, "0 to 0.3 eV": 0.09, "0 to 1.5 eV": 0.48}, "shares_at_the_fermi_level_percent": {"Pt 5d": 80, "Sn 5p": 9, "Zr 4d": 3, "Sn 5s": 1, "the rest": 7}, "states_at_the_fermi_level_per_eV_per_atom_of_its_element": {"Zr 4d": 0.033, "Pt 5d": 0.19, "Sn 5s": 0.017, "Sn 5p": 0.2}}, "ground_state": {"method": "r²SCAN", "program": "our DFT code", "energy_above_hull_meV_per_atom": 0, "magnetic_order": "none"}, "notes_on_the_results": {"notes": ["Within 1.5 eV of the Fermi level the density of states, per eV and atom and averaged over about 0.1 eV, is highest (1.09) at +1.30 eV. Within 1.5 eV of the Fermi level it is lowest (0.080) at +0.20 eV."]}, "run_times": {"this_property": ["Our DFT code, r²SCAN single point with density of states (12 atoms, 243 k-points, 1,536-point k-mesh for the density of states): 25 s on 16 vCPUs (AMD EPYC)."]}}